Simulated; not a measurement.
{"material": "amorphous SiO₂/largely crystalline HfO₂ with an oxide layer of 75% Y and 25% Ti", "family": "dipole layers between amorphous silica and largely crystalline hafnia", "design": {"dopant": "Ti", "codopant": "Y", "share": 75}, "added_cations_1e14_per_cm2": {"Ti": 1.81, "Y": 5.44}, "method": "Learned potentials made this structure. NEP89 quenched the two films, and PET-MAD relaxed them, and then, with every mass set to 25 u, melted the middle of the stack at 5000 K, held it at 3200 K for 4.5 ps, cooled it to 1400 K in 9 ps and then to 100 K, and relaxed it. r²SCAN at 500 eV (PAW, Γ point, dipole correction) then relaxed it for up to 12 steps, towards 0.12 eV/Å. Atoms tagged 0 stayed where the potentials put them, and those tagged 2 moved as one body. The undoped stacks' and crystalline oxides' values were calculated beforehand in the DFT code, with the same PAW files. A threshold shift is the vacuum step of a blank, which is the same stack with a layer of HfO₂, less this stack's.", "check_against_measurements": "This method missed its check: for six elements, differences between mean shifts were 0.32 V off, where 0.25 was allowed and predicting no change gives 0.44. That supports a large change's direction, and not its size. The other quantities are unchecked. Measured with Ti alone, in other stacks: about +0.25 V for 1 nm of its oxide (Maeng et al., Applied Physics Letters 96, 082905, 2010). Measured with Y alone, in other stacks: −0.14 V for 0.1 nm of its oxide, and −0.22 V for 0.7 nm (Zheng et al., IEEE Transactions on Electron Devices, 2022).", "limits": "There is no silicon channel, gate metal or fixed charge, and the layer was put at the interface by hand. The potentials have no explicit long-range electrostatics. PET-MAD's energies favour large dipoles more than r²SCAN's do, so it probably exaggerates differences between layers. The slab's free faces can set its gap. The melt's height is fixed by an assumed volume for each oxide, which the added thickness mostly repeats.", "note": "This is one small glass. Its step scatters from glass to glass by 0.6 to 1.2 V, depending on the layer, so only the mean of many is a prediction. A state's shares are as the DFT code divides it among the atoms, and another division would give other shares.", "zero_of_the_shifts": "The blank only adds HfO₂ to HfO₂, which should shift nothing, yet its vacuum step lies 0.26 ± 0.05 V from that of the stack with no layer, for an unknown cause. So the zero of these shifts is unsure by about that much, and those from the blank were mostly more negative than the measured ones. This layer's mean shift is negative from the blank and positive from the stack with no layer, so the calculation doesn't show which way it moves a threshold.", "threshold_shift_of_all_cells_V": {"mean": -0.217, "standard_error": 0.07, "cells": 128, "mean_from_the_stack_with_no_layer": 0.047}, "r2SCAN": {"vacuum_step_hafnia_less_silica_eV": -1.929, "slab_gap_eV": 4.065, "highest_filled_state_shares": {"Si": 0.03, "O": 0.95, "Hf": 0.0, "Y": 0.02, "Ti": 0.0}, "lowest_empty_state_shares": {"Si": 0.0, "O": 0.39, "Hf": 0.61, "Y": 0.0, "Ti": 0.0}, "threshold_shift_V": 0.324, "largest_force_left_eV_per_angstrom": 0.068, "dopants": {"Ti": {"effective_coordination_number": 3.95, "oxygen_bond_angstrom": 1.825, "share_of_its_oxygens_on_Si": 0.38, "share_of_its_oxygens_on_Hf": 0.12}, "Y": {"effective_coordination_number": 5.28, "oxygen_bond_angstrom": 2.243, "share_of_its_oxygens_on_Si": 0.35, "share_of_its_oxygens_on_Hf": 0.58}}, "Si_O_Si_bridges": 41, "oxygens_on_one_Si": 14, "O_O_bonds": 0}, "structure_from_the_learned_potentials": {"cell_angstrom": [10.5, 10.5, 30.0], "elements": "Si Si O O Si O O Si O Si Si Si O O O O Si Si O O O O Si O O O O O Si O Si O O O O O Si O Si O Si O O O O O O O O O Si O Si Si Si Si O Si O O O O O Si Si O O O O O O Si O Hf O Hf O O O O O O O O O Hf O Hf Hf O O O O O O Hf Hf O Hf Hf O O O O O O Hf Hf O Hf Hf Hf O O Hf O Hf O O Hf O Hf O O Hf Hf O Hf O O O O O O Hf O O O O Hf O Hf O O Y O O Ti O O O O Y Y Y O O O Y O O O Y O Ti", "tags": "011000010001101000101101010110100101011010111000000101110001111011010101222121111121211212211212111121122221112122212222222212112221112211221111111111111111111111111", "positions_angstrom": [[4.136, 7.156, 6.694], [6.346, 5.607, 17.386], [7.422, 1.254, 12.866], [8.192, 3.64, 9.012], [0.783, 10.255, 6.346], [3.46, 0.611, 9.378], [5.888, 6.121, 8.913], [3.107, 7.072, 15.672], [10.328, 5.417, 8.291], [1.398, 2.364, 6.84], [1.23, 7.497, 6.265], [5.988, 7.111, 14.634], [10.287, 7.048, 12.642], [1.045, 3.868, 6.416], [3.506, 2.817, 10.824], [9.166, 0.664, 9.211], [3.33, 0.616, 7.771], [4.938, 7.411, 9.309], [2.69, 5.488, 15.93], [4.761, 0.127, 7.231], [4.931, 1.41, 14.025], [5.989, 3.597, 13.383], [5.347, 4.935, 7.89], [3.311, 0.579, 11.989], [4.253, 4.158, 8.8], [9.838, 3.931, 17.014], [7.31, 9.97, 7.447], [1.543, 6.234, 9.97], [10.499, 8.225, 11.503], [4.71, 5.647, 6.575], [7.878, 3.261, 10.528], [0.608, 2.029, 8.22], [0.932, 1.259, 5.71], [9.793, 9.571, 11.97], [3.703, 7.352, 8.253], [5.141, 4.868, 11.347], [5.804, 9.42, 7.515], [6.249, 2.784, 10.346], [6.366, 4.841, 12.437], [8.168, 1.87, 7.066], [10.333, 1.7, 9.7], [9.794, 10.191, 6.942], [7.711, 5.527, 18.357], [6.542, 8.625, 14.644], [2.58, 5.944, 12.349], [0.265, 6.257, 5.822], [1.03, 7.616, 7.894], [5.348, 8.243, 6.447], [2.071, 10.156, 7.364], [5.714, 8.797, 9.019], [7.937, 3.423, 7.439], [9.359, 2.533, 10.792], [8.584, 0.428, 7.689], [2.805, 1.34, 10.66], [4.805, 3.638, 10.301], [2.504, 6.947, 11.09], [6.418, 3.913, 7.262], [10.377, 4.962, 6.729], [2.784, 7.264, 5.837], [4.073, 7.346, 10.688], [1.638, 8.332, 11.37], [7.744, 4.468, 11.634], [2.479, 2.434, 13.813], [0.256, 6.779, 9.06], [3.41, 1.121, 13.499], [6.518, 6.156, 13.413], [2.973, 2.084, 7.141], [9.85, 7.658, 10.061], [0.846, 8.879, 5.495], [2.964, 1.925, 16.57], [8.918, 4.305, 6.484], [6.422, 2.074, 13.772], [3.473, 0.227, 24.441], [10.093, 7.224, 22.978], [5.959, 1.975, 22.678], [6.364, 5.546, 20.427], [5.957, 5.474, 22.685], [10.184, 3.729, 20.791], [5.404, 8.792, 18.64], [2.148, 3.504, 20.45], [7.501, 2.472, 18.209], [0.382, 5.28, 14.833], [0.708, 8.973, 22.685], [10.267, 5.475, 18.972], [0.705, 5.475, 22.691], [9.124, 7.23, 19.078], [7.452, 0.133, 19.999], [2.18, 1.975, 24.07], [3.698, 2.195, 20.384], [8.721, 3.723, 24.446], [8.682, 1.98, 22.482], [4.998, 7.171, 20.831], [5.332, 0.125, 16.704], [3.435, 1.982, 22.486], [4.988, 0.416, 20.851], [10.092, 3.724, 22.974], [0.655, 1.909, 20.277], [10.305, 7.17, 20.879], [9.012, 3.806, 18.985], [6.644, 1.928, 19.952], [5.958, 8.974, 22.682], [5.877, 4.348, 16.598], [7.494, 3.808, 20.397], [3.433, 8.972, 22.489], [3.471, 3.724, 24.444], [8.679, 5.474, 22.489], [2.179, 5.473, 24.074], [1.16, 8.81, 20.516], [2.302, 7.033, 20.714], [6.308, 9.076, 20.348], [2.179, 8.973, 24.073], [6.659, 9.191, 16.659], [8.722, 0.227, 24.436], [8.72, 7.224, 24.448], [7.428, 8.973, 24.07], [2.754, 0.004, 14.476], [10.096, 0.225, 22.969], [6.28, 3.723, 24.495], [3.43, 5.474, 22.488], [7.43, 1.975, 24.066], [3.47, 7.224, 24.442], [4.846, 0.225, 22.971], [6.282, 0.226, 24.495], [1.03, 3.723, 24.501], [1.259, 5.37, 20.413], [7.428, 5.473, 24.072], [5.012, 3.741, 20.838], [0.768, 5.358, 16.97], [1.033, 0.225, 24.496], [1.03, 7.226, 24.505], [6.28, 7.225, 24.498], [8.185, 10.403, 16.196], [0.168, 0.109, 20.938], [2.235, 5.702, 18.584], [4.842, 3.724, 22.97], [8.682, 8.97, 22.487], [10.327, 7.023, 16.832], [6.446, 6.836, 16.271], [0.708, 1.976, 22.682], [4.843, 7.222, 22.972], [2.311, 1.094, 19.487], [3.644, 7.2, 19.102], [0.006, 8.715, 18.928], [2.803, 9.006, 19.402], [10.038, 9.26, 16.814], [8.102, 8.444, 17.894], [1.172, 1.38, 10.59], [0.144, 7.111, 14.407], [4.378, 6.983, 14.648], [5.303, 5.883, 18.654], [9.6, 8.544, 14.777], [10.356, 1.12, 15.08], [5.181, 2.334, 16.575], [8.891, 10.354, 13.696], [3.46, 10.338, 17.844], [3.461, 7.838, 17.05], [1.49, 10.26, 16.834], [1.839, 7.684, 14.85], [2.26, 4.606, 13.865], [7.502, 7.299, 20.357], [7.028, 2.23, 15.266], [4.934, 1.974, 18.798], [8.818, 2.047, 16.42], [10.0, 2.022, 18.733], [1.711, 1.036, 15.56]]}, "structure_after_r2SCAN": {"cell_angstrom": [10.5, 10.5, 30.0], "elements": "Si Si O O Si O O Si O Si Si Si O O O O Si Si O O O O Si O O O O O Si O Si O O O O O Si O Si O Si O O O O O O O O O Si O Si Si Si Si O Si O O O O O Si Si O O O O O O Si O Hf O Hf O O O O O O O O O Hf O Hf Hf O O O O O O Hf Hf O Hf Hf O O O O O O Hf Hf O Hf Hf Hf O O Hf O Hf O O Hf O Hf O O Hf Hf O Hf O O O O O O Hf O O O O Hf O Hf O O Y O O Ti O O O O Y Y Y O O O Y O O O Y O Ti", "tags": "011000010001101000101101010110100101011010111000000101110001111011010101222121111121211212211212111121122221112122212222222212112221112211221111111111111111111111111", "positions_angstrom": [[4.136, 7.156, 6.694], [5.92, 5.045, 17.42], [7.026, 0.671, 12.961], [8.192, 3.64, 9.012], [0.783, 10.255, 6.346], [3.46, 0.611, 9.378], [5.888, 6.121, 8.913], [2.742, 6.497, 15.704], [10.328, 5.417, 8.291], [1.398, 2.364, 6.84], [1.23, 7.497, 6.265], [5.638, 6.622, 14.742], [10.214, 6.664, 12.571], [1.045, 3.868, 6.416], [3.484, 2.761, 10.815], [9.166, 0.664, 9.211], [3.33, 0.616, 7.771], [4.938, 7.411, 9.309], [2.28, 4.926, 15.88], [4.761, 0.127, 7.231], [4.58, 1.138, 14.168], [5.866, 3.139, 13.233], [5.347, 4.935, 7.89], [3.243, 0.466, 11.949], [4.253, 4.158, 8.8], [9.479, 3.342, 17.014], [7.31, 9.97, 7.447], [1.556, 6.21, 9.928], [10.471, 7.99, 11.601], [4.71, 5.647, 6.575], [7.855, 3.208, 10.505], [0.608, 2.029, 8.22], [0.932, 1.259, 5.71], [9.695, 9.238, 12.203], [3.703, 7.352, 8.253], [5.118, 4.741, 11.359], [5.804, 9.42, 7.515], [6.238, 2.712, 10.27], [6.257, 4.506, 12.492], [8.168, 1.87, 7.066], [10.333, 1.696, 9.687], [9.794, 10.191, 6.942], [7.339, 4.936, 18.282], [6.165, 8.142, 14.741], [2.55, 5.693, 12.273], [0.265, 6.257, 5.822], [1.03, 7.616, 7.894], [5.348, 8.243, 6.447], [2.071, 10.156, 7.364], [5.714, 8.797, 9.019], [7.937, 3.423, 7.439], [9.352, 2.518, 10.781], [8.584, 0.428, 7.689], [2.781, 1.297, 10.657], [4.785, 3.563, 10.27], [2.509, 6.81, 11.113], [6.418, 3.913, 7.262], [10.377, 4.962, 6.729], [2.784, 7.264, 5.837], [4.06, 7.281, 10.691], [1.603, 8.14, 11.536], [7.689, 4.292, 11.722], [2.205, 2.206, 13.746], [0.256, 6.779, 9.06], [3.099, 0.879, 13.495], [6.325, 5.698, 13.603], [2.973, 2.084, 7.141], [9.849, 7.604, 10.095], [0.846, 8.879, 5.495], [2.556, 1.278, 16.596], [8.918, 4.305, 6.484], [6.119, 1.648, 13.805], [2.923, -0.415, 24.461], [9.543, 6.582, 22.997], [5.409, 1.333, 22.697], [5.926, 4.98, 20.514], [5.407, 4.832, 22.704], [9.672, 3.095, 20.812], [4.987, 8.229, 18.694], [1.645, 2.856, 20.488], [7.005, 1.904, 18.206], [-0.03, 4.83, 14.79], [0.158, 8.331, 22.705], [9.849, 4.844, 18.999], [0.156, 4.833, 22.71], [8.731, 6.63, 19.063], [6.94, -0.409, 20.076], [1.63, 1.334, 24.089], [3.198, 1.54, 20.402], [8.172, 3.082, 24.466], [8.133, 1.338, 22.502], [4.52, 6.557, 20.876], [4.941, -0.429, 16.753], [2.886, 1.34, 22.505], [4.439, -0.234, 20.878], [9.543, 3.083, 22.994], [0.142, 1.271, 20.293], [9.822, 6.558, 20.9], [8.558, 3.232, 18.985], [6.135, 1.387, 19.939], [5.408, 8.332, 22.702], [5.361, 3.846, 16.596], [7.02, 3.248, 20.378], [2.884, 8.331, 22.508], [2.921, 3.082, 24.464], [8.13, 4.832, 22.509], [1.629, 4.831, 24.094], [0.723, 8.188, 20.564], [1.826, 6.396, 20.735], [5.87, 8.483, 20.402], [1.629, 8.331, 24.092], [6.274, 8.654, 16.749], [8.172, -0.415, 24.456], [8.17, 6.582, 24.467], [6.878, 8.331, 24.09], [2.382, -0.342, 14.28], [9.546, -0.417, 22.989], [5.731, 3.081, 24.515], [2.88, 4.832, 22.507], [6.88, 1.334, 24.086], [2.92, 6.582, 24.462], [4.296, -0.417, 22.991], [5.733, -0.416, 24.515], [0.48, 3.081, 24.521], [0.803, 4.729, 20.438], [6.878, 4.831, 24.092], [4.539, 3.055, 20.864], [0.365, 4.788, 16.949], [0.483, -0.416, 24.515], [0.48, 6.585, 24.525], [5.73, 6.583, 24.518], [7.804, 9.848, 16.249], [-0.333, -0.522, 20.968], [1.813, 5.059, 18.605], [4.292, 3.082, 22.99], [8.132, 8.329, 22.507], [9.9, 6.441, 16.975], [6.034, 6.334, 16.374], [0.158, 1.334, 22.702], [4.293, 6.58, 22.991], [1.792, 0.463, 19.496], [3.192, 6.574, 19.133], [-0.377, 8.12, 18.959], [2.374, 8.378, 19.449], [9.664, 8.687, 16.858], [7.708, 7.926, 17.985], [1.15, 1.358, 10.59], [-0.211, 6.626, 14.364], [4.032, 6.455, 14.699], [4.918, 5.301, 18.723], [9.146, 7.924, 14.849], [9.984, 0.47, 15.202], [4.79, 1.781, 16.576], [8.44, 9.762, 13.794], [3.098, 9.752, 17.934], [3.086, 7.198, 17.11], [1.217, 9.506, 16.763], [1.479, 7.156, 14.899], [1.882, 4.313, 13.668], [7.047, 6.676, 20.352], [6.706, 1.817, 15.304], [4.423, 1.337, 18.805], [8.451, 1.467, 16.47], [9.507, 1.412, 18.731], [1.349, 0.364, 15.594]]}, "run_times": ["melt and quench of 2 cells with the learned potential PET-MAD, 64 runs (165 atoms): 2,120 to 9,281 s each on 4 vCPUs (AMD EPYC, Intel Xeon).", "r²SCAN relaxation, 128 runs (165 atoms): 113 to 1,138 s each on 16 vCPUs (AMD EPYC, Intel Xeon).", "HSE06 single point, 4 runs (165 atoms): 720 to 931 s each on 16 vCPUs (Intel Xeon)."]}